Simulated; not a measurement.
{"formula": "Y5Ru3", "space_group": "C2/m", "property": "Bader charges", "method": {"name": "r²SCAN, with Bader's analysis of the density", "program": "our DFT code", "known_error": "In our tests on over 100 crystals, our DFT code's and VASP's mean charges of an element differed by 0.01 e in the median, and by about 0.3 e at most, in perchlorates, where our DFT code's match a calculation with all the electrons."}, "notes": ["Sites are numbered by element in the order of the structure's list, and are given only where an element's atoms differ by 0.05 e or more.", "A Bader charge is not an oxidation state: in a salt it's usually smaller, and in an alloy it also counts how the atoms share the space.", "Our own script averages the atoms' charges, and gives any maximum of the density on a bond between two like atoms of a non-metal or metalloid to those atoms.", "Electrons between the atoms, as in an electride, count as an atom's unless the density has a maximum there."], "caution": "The crystal's structure or ground state is in some doubt; see the notes after the results.", "structure": {"cell": {"a": 6.425, "b": 16.268, "c": 7.417, "beta": 100.61}, "sites": [["Y", "4i", 0.2414, 0, 0.4569], ["Y", "8j", 0.1775, 0.3084, 0.7014], ["Y", "8j", 0.2156, 0.1126, 0.8624], ["Ru", "4g", 0, 0.2481, 0], ["Ru", "4h", 0, 0.1506, 0.5], ["Ru", "4i", 0.451, 0, 0.1591]], "relaxed_in": "r²SCAN", "starting_structure": "a calculated one from the Alexandria database"}, "values": {"mean_charges_e": {"Y": 1.4, "Ru": -2.33}, "charges_of_unlike_sites_e": {"Y1": 1.29, "Y2": 1.41, "Y3": 1.45, "Ru1": -2.12, "Ru2": -2.63, "Ru3": -2.25}, "mean_basin_volumes_Å3": {"Y": 17.8, "Ru": 33.8}}, "ground_state": {"method": "r²SCAN", "program": "our DFT code", "energy_above_hull_meV_per_atom": 43, "magnetic_order": "none"}, "notes_on_the_results": {"notes": ["The remaining notes are on the crystal's structure and ground state.", "Another structure of this formula, one built by analogy with a form of Sc₅Ru₃, in space group P6_3/mcm, lies 7 meV per atom below the crystal."]}, "run_times": {"this_property": ["Our DFT code, r²SCAN single point with Bader charges (16 atoms, 240 k-points): 37 s on 16 vCPUs (Intel Xeon)."]}}